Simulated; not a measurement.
{"material": "amorphous SiO₂/largely crystalline HfO₂ with an oxide layer of 75% Mo and 25% Sc", "family": "dipole layers between amorphous silica and largely crystalline hafnia", "design": {"dopant": "Sc", "codopant": "Mo", "share": 75}, "added_cations_1e14_per_cm2": {"Mo": 5.44, "Sc": 1.81}, "method": "Learned potentials made this structure. NEP89 quenched the two films, and PET-MAD relaxed them, and then, with every mass set to 25 u, melted the middle of the stack at 5000 K, held it at 3200 K for 4.5 ps, cooled it to 1400 K in 9 ps and then to 100 K, and relaxed it. r²SCAN at 500 eV (PAW, Γ point, dipole correction) then relaxed it for up to 12 steps, towards 0.12 eV/Å. Atoms tagged 0 stayed where the potentials put them, and those tagged 2 moved as one body. The undoped stacks' and crystalline oxides' values were calculated beforehand in the DFT code, with the same PAW files. A threshold shift is the vacuum step of a blank, which is the same stack with a layer of HfO₂, less this stack's.", "check_against_measurements": "This method missed its check: for six elements, differences between mean shifts were 0.32 V off, where 0.25 was allowed and predicting no change gives 0.44. That supports a large change's direction, and not its size. The other quantities are unchecked. No measured shift was compared for Mo. Measured with Sc alone, in other stacks: −0.05 V for a whole film of its oxide, with fixed charge taken out (Adachi et al., ECS Transactions 11(4), 157, 2007).", "limits": "There is no silicon channel, gate metal or fixed charge, and the layer was put at the interface by hand. The potentials have no explicit long-range electrostatics. PET-MAD's energies favour large dipoles more than r²SCAN's do, so it probably exaggerates differences between layers. The slab's free faces can set its gap. The melt's height is fixed by an assumed volume for each oxide, which the added thickness mostly repeats.", "note": "This is one small glass. Its step scatters from glass to glass by 0.6 to 1.2 V, depending on the layer, so only the mean of many is a prediction. A state's shares are as the DFT code divides it among the atoms, and another division would give other shares.", "zero_of_the_shifts": "The blank only adds HfO₂ to HfO₂, which should shift nothing, yet its vacuum step lies 0.26 ± 0.05 V from that of the stack with no layer, for an unknown cause. So the zero of these shifts is unsure by about that much, and those from the blank were mostly more negative than the measured ones. This layer's mean shift is negative from the blank and positive from the stack with no layer, so the calculation doesn't show which way it moves a threshold.", "threshold_shift_of_all_cells_V": {"mean": -0.142, "standard_error": 0.07, "cells": 127, "mean_from_the_stack_with_no_layer": 0.121}, "r2SCAN": {"vacuum_step_hafnia_less_silica_eV": -1.432, "slab_gap_eV": 2.622, "highest_filled_state_shares": {"O": 0.94, "Si": 0.0, "Hf": 0.05, "Sc": 0.01, "Mo": 0.0}, "lowest_empty_state_shares": {"O": 0.38, "Si": 0.01, "Hf": 0.02, "Sc": 0.0, "Mo": 0.58}, "threshold_shift_V": 0.664, "largest_force_left_eV_per_angstrom": 0.059, "dopants": {"Mo": {"effective_coordination_number": 4.14, "oxygen_bond_angstrom": 1.806, "share_of_its_oxygens_on_Si": 0.11, "share_of_its_oxygens_on_Hf": 0.59}, "Sc": {"effective_coordination_number": 5.69, "oxygen_bond_angstrom": 2.08, "share_of_its_oxygens_on_Si": 0.09, "share_of_its_oxygens_on_Hf": 0.64}}, "Si_O_Si_bridges": 45, "oxygens_on_one_Si": 6, "O_O_bonds": 0}, "structure_from_the_learned_potentials": {"cell_angstrom": [10.5, 10.5, 30.0], "elements": "O Si Si O O Si Si O O Si O O O O O O Si Si O O O O O Si O O O O O Si O O Si Si Si O O O O O Si O Si O O Si O Si O O O O O O Si Si Si O Si O Si O O O O O Si Si Si O O O O O Hf O O O O O Hf O Hf O Hf O O O O Hf O O O O O Hf O Hf Hf O Hf O O Hf Hf O O O O Hf O O Hf O O Hf Hf O Hf Hf O Hf Hf O O O Hf O O O O Hf O Hf O O Hf Hf O O O O O O O O O Sc O O O O O Mo Sc O O O Mo O O O O Mo Mo O Mo O O O Mo O O", "tags": "10001001011011011111001100001111101001110010110010011001110010110010011122221221212122121122222112222121121211221221121211111121211221122211111111111111111111111111111111111", "positions_angstrom": [[4.232, 5.448, 11.73], [0.858, 0.258, 6.433], [0.683, 7.931, 6.085], [0.767, 7.976, 7.716], [3.981, 5.142, 16.153], [5.648, 7.048, 6.34], [1.409, 3.101, 6.498], [1.456, 1.773, 12.947], [6.904, 7.275, 5.288], [1.38, 0.64, 11.797], [3.2, 3.298, 14.27], [8.52, 2.298, 7.961], [6.849, 4.517, 17.192], [5.386, 10.476, 11.603], [2.857, 6.079, 7.805], [8.459, 5.026, 14.744], [2.761, 4.859, 11.322], [4.155, 9.632, 12.263], [8.92, 7.914, 11.15], [2.18, 8.435, 9.535], [10.346, 3.455, 6.24], [1.143, 9.414, 5.551], [0.087, 10.124, 11.969], [9.399, 9.468, 11.046], [4.306, 6.373, 5.684], [8.108, 4.556, 6.739], [7.948, 8.412, 7.372], [8.141, 2.042, 5.488], [5.271, 2.83, 15.804], [7.609, 2.577, 9.292], [8.414, 2.807, 15.893], [2.079, 6.01, 10.382], [4.948, 6.791, 11.114], [8.178, 8.204, 5.752], [6.587, 0.05, 10.528], [1.36, 10.481, 7.956], [1.685, 6.778, 5.558], [1.281, 1.411, 10.352], [6.391, 9.394, 9.388], [1.8, 4.46, 12.581], [8.206, 0.493, 6.041], [6.148, 6.028, 7.488], [3.843, 3.489, 15.735], [6.993, 0.261, 7.136], [0.305, 3.866, 10.14], [1.69, 3.218, 13.666], [1.627, 2.932, 8.085], [8.802, 3.104, 6.564], [10.048, 9.534, 9.56], [5.395, 8.51, 7.069], [6.852, 3.969, 8.99], [8.543, 2.78, 10.584], [4.392, 7.002, 9.607], [9.749, 0.4, 6.555], [2.838, 5.842, 6.211], [1.539, 2.888, 9.699], [8.114, 6.598, 10.618], [6.562, 6.695, 11.098], [6.639, 9.308, 7.805], [1.596, 1.596, 5.865], [9.537, 3.928, 11.12], [2.412, 4.269, 5.926], [4.404, 8.078, 11.936], [6.549, 1.446, 9.713], [9.667, 7.594, 5.562], [8.064, 9.692, 5.046], [2.809, 6.919, 9.239], [0.899, 9.18, 8.806], [7.376, 5.182, 8.056], [8.215, 6.207, 9.026], [8.856, 5.359, 11.32], [2.877, 3.516, 10.385], [4.762, 6.527, 23.142], [4.431, 8.276, 24.953], [3.283, 10.027, 24.527], [7.24, 4.777, 24.907], [6.124, 4.779, 21.386], [9.684, 8.28, 24.95], [7.283, 10.03, 22.947], [3.344, 1.32, 21.092], [0.619, 1.277, 23.421], [0.779, 4.751, 21.35], [5.876, 4.776, 23.429], [6.389, 8.309, 21.231], [3.286, 3.027, 24.525], [1.988, 4.782, 24.903], [7.92, 6.998, 16.669], [7.289, 6.521, 22.945], [4.237, 10.097, 19.634], [7.501, 10.161, 20.788], [4.759, 3.027, 23.134], [4.757, 10.03, 23.143], [10.01, 6.531, 23.137], [1.987, 1.277, 24.893], [9.684, 4.782, 24.954], [0.122, 8.276, 19.374], [3.33, 4.715, 20.877], [8.539, 6.527, 24.53], [5.874, 1.279, 23.432], [9.682, 1.273, 24.949], [8.537, 3.028, 24.535], [3.467, 2.694, 19.146], [2.034, 3.031, 22.941], [2.217, 3.075, 20.814], [9.368, 0.852, 15.853], [7.289, 3.028, 22.949], [6.025, 1.161, 21.163], [10.01, 3.031, 23.145], [7.792, 0.643, 17.111], [0.838, 3.355, 16.995], [10.003, 10.027, 23.132], [7.242, 8.277, 24.899], [10.171, 5.046, 19.682], [2.034, 10.024, 22.94], [2.038, 6.527, 22.941], [10.271, 1.052, 19.584], [7.316, 6.3, 20.79], [4.428, 1.282, 24.953], [5.159, 8.199, 19.302], [3.286, 6.526, 24.528], [5.019, 0.992, 17.793], [2.585, 9.895, 20.886], [2.442, 6.427, 20.919], [6.144, 2.717, 19.141], [0.738, 10.266, 15.616], [0.751, 1.452, 21.261], [0.624, 4.781, 23.426], [0.224, 7.438, 14.954], [1.99, 8.279, 24.897], [6.411, 9.703, 15.297], [1.074, 8.286, 21.287], [8.537, 10.026, 24.529], [7.24, 1.281, 24.908], [7.438, 9.139, 17.076], [1.505, 5.408, 16.853], [4.43, 4.773, 24.948], [0.623, 8.281, 23.422], [5.872, 8.278, 23.429], [1.284, 10.091, 19.362], [9.166, 6.9, 19.973], [8.459, 1.538, 20.275], [6.277, 6.608, 19.204], [5.393, 8.399, 17.135], [3.635, 8.044, 20.778], [4.155, 9.672, 13.91], [1.262, 8.032, 17.464], [0.622, 3.278, 14.944], [6.57, 2.332, 17.133], [9.661, 4.766, 17.575], [5.642, 7.258, 14.456], [9.44, 8.82, 17.769], [3.198, 7.762, 15.703], [8.439, 4.513, 20.404], [0.14, 8.657, 16.117], [7.151, 3.063, 20.869], [10.406, 1.594, 17.496], [2.738, 10.253, 11.813], [8.051, 10.356, 11.2], [5.016, 8.62, 15.197], [7.045, 3.156, 13.224], [2.703, 2.944, 16.76], [3.601, 6.798, 18.479], [8.975, 1.354, 13.929], [8.219, 5.29, 16.502], [8.54, 3.111, 13.958], [9.83, 3.54, 12.677], [2.919, 6.451, 16.889], [6.83, 9.484, 19.022], [0.768, 3.26, 19.206], [8.885, 9.393, 15.529], [4.715, 1.493, 19.458], [9.386, 9.748, 20.248], [1.133, 6.439, 19.404]]}, "structure_after_r2SCAN": {"cell_angstrom": [10.5, 10.5, 30.0], "elements": "O Si Si O O Si Si O O Si O O O O O O Si Si O O O O O Si O O O O O Si O O Si Si Si O O O O O Si O Si O O Si O Si O O O O O O Si Si Si O Si O Si O O O O O Si Si Si O O O O O Hf O O O O O Hf O Hf O Hf O O O O Hf O O O O O Hf O Hf Hf O Hf O O Hf Hf O O O O Hf O O Hf O O Hf Hf O Hf Hf O Hf Hf O O O Hf O O O O Hf O Hf O O Hf Hf O O O O O O O O O Sc O O O O O Mo Sc O O O Mo O O O O Mo Mo O Mo O O O Mo O O", "tags": "10001001011011011111001100001111101001110010110010011001110010110010011122221221212122121122222112222121121211221221121211111121211221122211111111111111111111111111111111111", "positions_angstrom": [[4.434, 5.356, 11.632], [0.858, 0.258, 6.433], [0.683, 7.931, 6.085], [0.767, 7.976, 7.716], [4.514, 4.871, 16.094], [5.648, 7.048, 6.34], [1.409, 3.101, 6.498], [1.721, 1.665, 12.935], [6.904, 7.275, 5.288], [1.581, 0.53, 11.798], [3.638, 3.067, 14.226], [8.52, 2.298, 7.961], [7.325, 4.288, 17.206], [5.513, 10.412, 11.646], [2.857, 6.079, 7.805], [8.884, 4.807, 14.771], [2.949, 4.77, 11.295], [4.348, 9.526, 12.355], [9.047, 7.883, 11.122], [2.147, 8.391, 9.563], [10.346, 3.455, 6.24], [1.143, 9.414, 5.551], [0.241, 10.063, 11.928], [9.495, 9.449, 11.047], [4.306, 6.373, 5.684], [8.108, 4.556, 6.739], [7.948, 8.412, 7.372], [8.141, 2.042, 5.488], [5.772, 2.556, 15.747], [7.643, 2.596, 9.308], [8.909, 2.61, 15.93], [2.205, 5.943, 10.427], [5.071, 6.752, 11.064], [8.178, 8.204, 5.752], [6.686, 0.027, 10.552], [1.36, 10.481, 7.956], [1.685, 6.778, 5.558], [1.503, 1.317, 10.355], [6.457, 9.394, 9.397], [2.128, 4.321, 12.632], [8.206, 0.493, 6.041], [6.148, 6.028, 7.488], [4.347, 3.224, 15.678], [6.993, 0.261, 7.136], [0.447, 3.78, 10.194], [2.101, 3.057, 13.685], [1.627, 2.932, 8.085], [8.802, 3.104, 6.564], [10.049, 9.577, 9.534], [5.395, 8.51, 7.069], [6.852, 3.969, 8.99], [8.613, 2.812, 10.572], [4.429, 7.036, 9.599], [9.749, 0.4, 6.555], [2.838, 5.842, 6.211], [1.662, 2.814, 9.698], [8.242, 6.568, 10.588], [6.683, 6.679, 11.024], [6.639, 9.308, 7.805], [1.596, 1.596, 5.865], [9.656, 3.898, 11.13], [2.412, 4.269, 5.926], [4.559, 7.977, 11.986], [6.629, 1.44, 9.772], [9.667, 7.594, 5.562], [8.064, 9.692, 5.046], [2.84, 6.899, 9.259], [0.899, 9.18, 8.806], [7.376, 5.182, 8.056], [8.297, 6.161, 8.998], [9.003, 5.344, 11.309], [3.023, 3.459, 10.316], [5.476, 6.283, 23.14], [5.146, 8.033, 24.951], [3.998, 9.783, 24.526], [7.955, 4.533, 24.905], [6.806, 4.533, 21.38], [10.4, 8.036, 24.949], [7.998, 9.787, 22.946], [4.042, 1.098, 21.068], [1.334, 1.034, 23.419], [1.462, 4.52, 21.339], [6.591, 4.533, 23.427], [7.069, 8.065, 21.233], [4.001, 2.783, 24.523], [2.703, 4.539, 24.902], [8.463, 6.742, 16.702], [8.004, 6.277, 22.944], [4.905, 9.858, 19.653], [8.163, 9.923, 20.776], [5.474, 2.783, 23.132], [5.472, 9.786, 23.141], [10.725, 6.287, 23.136], [2.702, 1.034, 24.892], [10.399, 4.539, 24.952], [0.763, 8.045, 19.351], [4.005, 4.492, 20.886], [9.254, 6.284, 24.529], [6.589, 1.036, 23.43], [10.397, 1.029, 24.947], [9.252, 2.784, 24.534], [4.12, 2.495, 19.121], [2.748, 2.787, 22.939], [2.902, 2.855, 20.799], [9.926, 0.668, 15.846], [8.004, 2.784, 22.947], [6.706, 0.922, 21.172], [10.724, 2.788, 23.143], [8.364, 0.418, 17.104], [1.395, 3.137, 17.016], [10.718, 9.784, 23.13], [7.958, 8.033, 24.897], [10.824, 4.822, 19.688], [2.748, 9.781, 22.938], [2.753, 6.283, 22.939], [10.937, 0.829, 19.586], [7.98, 6.067, 20.791], [5.143, 1.038, 24.951], [5.805, 7.952, 19.278], [4.001, 6.282, 24.527], [5.575, 0.751, 17.773], [3.236, 9.673, 20.869], [3.095, 6.193, 20.909], [6.811, 2.418, 19.128], [1.297, 10.084, 15.598], [1.467, 1.189, 21.25], [1.339, 4.538, 23.424], [0.84, 7.252, 14.929], [2.705, 8.036, 24.896], [6.951, 9.556, 15.286], [1.74, 8.054, 21.275], [9.252, 9.783, 24.528], [7.955, 1.038, 24.906], [8.028, 8.919, 17.047], [2.069, 5.162, 16.895], [5.145, 4.529, 24.946], [1.338, 8.037, 23.421], [6.587, 8.035, 23.427], [1.946, 9.855, 19.335], [9.82, 6.666, 19.968], [9.146, 1.299, 20.306], [6.928, 6.368, 19.204], [5.993, 8.197, 17.113], [4.288, 7.803, 20.751], [4.539, 9.556, 13.992], [1.87, 7.812, 17.428], [1.063, 3.094, 14.977], [7.092, 2.085, 17.094], [10.189, 4.519, 17.609], [6.145, 7.189, 14.341], [10.04, 8.549, 17.746], [3.798, 7.513, 15.7], [9.121, 4.28, 20.448], [0.732, 8.459, 16.103], [7.827, 2.818, 20.864], [10.954, 1.378, 17.503], [2.897, 10.088, 11.932], [8.146, 10.324, 11.234], [5.541, 8.499, 15.186], [7.357, 2.904, 13.343], [3.231, 2.669, 16.718], [4.251, 6.533, 18.428], [9.404, 1.181, 13.946], [8.727, 5.028, 16.545], [8.89, 2.912, 13.99], [10.038, 3.482, 12.656], [3.503, 6.198, 16.869], [7.478, 9.241, 19.012], [1.409, 3.027, 19.205], [9.47, 9.191, 15.523], [5.348, 1.26, 19.449], [10.046, 9.517, 20.228], [1.784, 6.218, 19.395]]}, "run_times": ["melt and quench of 2 cells with the learned potential PET-MAD, 64 runs (173 atoms): 3,276 to 6,754 s each on 4 vCPUs (AMD EPYC).", "r²SCAN relaxation, 128 runs (173 atoms): 110 to 1,056 s each on 16 vCPUs (AMD EPYC, Intel Xeon).", "HSE06 single point, 4 runs (173 atoms): 512 to 878 s each on 16 vCPUs (AMD EPYC, Intel Xeon)."]}